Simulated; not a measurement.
{"fragment": "cyclo[CH(SiH)CHCHCHCH]", "formula": "SiC5H6", "face": "Mo₃Si(110)", "about": "Part of a network of reactions for the thermal atomic layer deposition of Mo3Si on itself. The slab was cut from the crystal at rev-vdW-DF2's lattice (a = 4.891 Å), and is 6.7 Å thick, with its lowest 44% of atoms held and Si outermost. In rev-vdW-DF2 it had the lowest surface energy of 15 endings of 5 low-index faces that aren't polar, each in its smallest cell, at chemical potentials midway between those of the film's equilibria with its two neighbouring solids. In rev-vdW-DF2's tests of this slab with Cl, CO and an adatom, a finer k-mesh than the energies' moved an energy of adsorption by up to 0.008 eV (0.5%), a wider cell (where the site was the same) by 0.005 eV (0.3%), and more held layers by 0.05 eV (3.1%), where the percentages are of those energies' mean size.", "method": "Plane-wave PAW DFT. rev-vdW-DF2 made the structures and vibrations, from starts that learned potentials proposed, and r²SCAN+rVV10, optB88-vdW and RPBE are single points on those structures. optB88-vdW is close kin to rev-vdW-DF2, so their agreement shows little, and RPBE has no dispersion, so it binds large fragments too weakly. A star marks what is adsorbed. Each fragment is alone in its cell on a clean face, where a film that grows is crowded and rough. Energies are electronic, with no zero-point energy unless they say so. The slab is Mo48Si24, with its lowest 32 atoms held, in a cell of 1.35 nm² by 25 Å, with a dipole correction. Its k-mesh is 2×2 shifted for structures and 3×3 shifted for energies, which are extrapolated from a Gaussian smearing of 0.2 eV. Each energy had a search for lower electronic states. rev-vdW-DF2's also tested for a magnet, and the other methods have spin only where it found one. Free molecules and solids were relaxed in rev-vdW-DF2 too, in cells and meshes of their own, and each method has one cutoff for them and the slab. Atoms count as bonded within 1.22 times the sum of their covalent radii plus 0.1 Å, and hollows of different stacking aren't told apart. Wavenumbers are with the slab held still, so by the reduced mass the stretch of a bond to one of its atoms is too low, by up to about half where that atom is much the lighter.", "search": "The learned potential PET-MAD relaxed 112 starts, which were made by docking it at random sites. It then tried 96 changes to the lowest. Another learned potential relaxed 144 more starts. DFT relaxed 5 of the proposed structures.", "known_errors": ["Against 9 binding energies of H, O and small molecules on Ru, Rh and Ir, derived from measurements, the mean absolute error was 0.33 eV (29% of the mean size) in rev-vdW-DF2, 0.49 (43%) in r²SCAN+rVV10, 0.33 (29%) in optB88-vdW and 0.29 (25%) in RPBE. In rev-vdW-DF2, all of them were too strong. RPBE's error is mostly that of NH₃ and two alkanes, which it binds too weakly or not at all. In rev-vdW-DF2, 7 differences between them of over 0.2 eV (0.61 on average) were 25% off, and 100% had the right sign. So rev-vdW-DF2 missed our pass mark (0.2 eV and 25%, with differences under 50% off and 85% right in sign). Trends between faces are barely tested. No measured case had a halogen, a precursor or a large ligand, or was on Mo or a compound.", "A random 75 early fragments were searched again, about three times as hard and from another seed. In rev-vdW-DF2 that found a state over 0.1 eV lower (3% of a mean formation energy) in 6 of them, by at most 0.8 eV. The larger ones among them had had about 50 to 65 starts on PET-MAD, where later ones have 112."], "first_starts_that_became_something_else_on_PET-MAD": {"[CH]1[CH][CH]2[SiH][CH]2[CH]1*": 21, "cyclo[CH(Si)CHCHCHCH]* + H*": 5, "(Cp)* + SiH*": 2, "cyclo[C(SiH)CHCHCHCH]* + H*": 2, "others": 2}, "formation_energy_eV": {"reaction": "SiH4(g) + 5 CH4(g) → cyclo[CH(SiH)CHCHCHCH]* + 9 H2(g)", "rev-vdW-DF2": 4.7, "r²SCAN+rVV10": 5.41, "optB88-vdW": 4.77, "RPBE": 6.07, "range": "1.37 eV, 26% of their mean size (0.71 eV without RPBE)", "signs": "agree"}, "in_rev-vdW-DF2": {"bonded": "Si to 2 Mo and 2 Si; H to 1 Mo", "bonds_to_the_slab_Å": {"Si1–Si(s)": [2.41, 2.76], "Si1–Mo(s)": [2.46, 2.58], "H2–Mo(s)": [1.82]}, "own_bonds_Å": {"Si1–H2": 1.7, "Si1–C3": 1.94, "C3–C5": 1.49, "C5–C7": 1.37, "C7–C9": 1.45, "C3–C11": 1.48, "C9–C11": 1.37}, "bader_charge_e": -0.12, "bader_charges_e": {"Si1": 0.95, "C3": -0.59, "C5": -0.08, "C7": -0.03, "C9": -0.03, "C11": -0.06}, "work_function_eV": {"clean": 4.7, "with_it": 4.4}, "d_band_centre_of_the_bonded_atoms_when_clean_eV": -0.28, "largest_move_of_a_slab_atom_Å": 0.13, "wavenumbers_cm-1": "30 44 62 99 141 192 222 261 476 560 594 687 701 743 809 810 888 910 917 949 972 1026 1073 1100 1134 1208 1275 1375 1423 1529 1563 3018 3111 3121 3134 3141", "structure_Å": "Si1 0.00 0.00 1.44; H2 -0.80 1.50 1.34; C3 0.08 0.14 3.38; H4 0.62 -0.75 3.73; C5 -1.37 0.28 3.67; H6 -2.08 -0.54 3.62; C7 -1.62 1.59 3.96; H8 -2.60 2.02 4.16; C9 -0.38 2.33 3.94; H10 -0.28 3.40 4.11; C11 0.65 1.48 3.63; H12 1.71 1.73 3.52; Mo(s) 0.11 -1.49 -0.51; Mo(s) -0.67 1.59 -0.48; Si(s) -2.27 -0.60 -0.01; Si(s) 1.80 0.73 0.01"}, "doubts": ["Some of these results are doubtful; see the notes after them."], "notes_on_the_results": {"doubts": ["In DFT 2 of its 5 starts didn't stay whole, and the lowest of those became cyclo[CH(Si)CHCHCHCH]* + H*, so this minimum may be a high and short-lived one, whose energy is no guide to how strongly the face binds it."]}, "run_times": ["a search for a fragment's poses with the learned potential PET-MAD (84 atoms): 681 s on 16 vCPUs (AMD EPYC).", "relaxations with a learned potential, and not DFT (84 atoms): 25 s on one shared H100.", "rev-vdW-DF2 relaxation of a slab, 6 runs (72 to 84 atoms): 31 to 479 s each on 16 vCPUs (AMD EPYC, Intel Xeon).", "rev-vdW-DF2 single point on a slab, with a search for lower electronic states, 3 runs (72 to 84 atoms): 15 to 428 s each on 16 vCPUs (AMD EPYC, Intel Xeon).", "r²SCAN+rVV10 single point on a slab, with a search for lower electronic states, 2 runs (72 to 84 atoms): 108 to 162 s each on 16 vCPUs (AMD EPYC).", "optB88-vdW single point on a slab, with a search for lower electronic states, 2 runs (72 to 84 atoms): 43 to 71 s each on 16 vCPUs (AMD EPYC).", "RPBE single point on a slab, with a search for lower electronic states, 2 runs (72 to 84 atoms): 35 to 61 s each on 16 vCPUs (AMD EPYC).", "rev-vdW-DF2 force constants of an adsorbate by finite differences in the DFT code, 2 runs (84 atoms): 502 to 567 s each on 16 vCPUs (AMD EPYC)."]}